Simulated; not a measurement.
{"step": "O–H + H′₂ → O–H′ + HH′", "site": "a dangling bond on O, backed by two Hf", "place": "1.2 Å into the amorphous HfO₂ from interface 1, monolayer MoS₂ under amorphous HfO₂", "stack": "amorphous HfO₂ on monolayer MoS₂", "series": ["the step X–H + H′₂ → X–H′ + HH′ (X is the site's own atom), at the dangling bonds in a stack of amorphous HfO₂ on monolayer MoS₂"], "model": "The clean cell has 198 atoms and is 12.7 × 11.0 Å in the plane. It repeats 6 Å of monolayer MoS₂ and 13 Å of amorphous HfO₂, with no vacuum. The periodic stack alternates unstrained monolayer MoS₂ with amorphous HfO₂, whose outermost O atoms are 11 Å apart, across van der Waals gaps. One S atom has a weak bond of 2.9 Å to an exposed Hf. The oxide's faces have 2.9 hydroxyl groups per nm². The oxide was melted and quenched alone, between flat walls, on the learned potential NEP89, and then annealed on the learned potential PET-MAD, while a restraint kept the film from polarising along the normal. This one was chosen from 8 that r²SCAN+rVV10 relaxed, by their energies, gaps, built-in fields and odd coordinations. r²SCAN+rVV10 aged it by keeping whichever of 252 local disturbances lowered it without ordering the glass further, and relaxed its atoms and its period. It is one model of many possible local structures.", "method": "Plane-wave PAW DFT in our DFT code, with waves that fade out about a cutoff of 510 eV and end at 561, the one k-point (¼, ¼, ¼) and 0.01 eV of Gaussian smearing. A model of springs sketched routes for this step, with its possible partners and the sides from which they meet. PET-MAD and another learned potential followed those, and proposed 2 routes. The meta-GGA r²SCAN took a single point at each one's top, and relaxed the ends of each, with all atoms free in a fixed lattice. It ran a climbing-image nudged elastic band of five inner images on 1 of them. The screened hybrid HSE06 then relaxed that route's ends and band again. The values in the double range-separated hybrid HISS are single points on HSE06's structures. The values in the GGA RPBE are single points on r²SCAN's structures. In this stack r²SCAN has rVV10 and HSE06 has D3(BJ), and the others have no dispersion. The periodic images of each stage's fitted dipole are removed by this study's own model of layered dielectrics. In the model that corrects for periodic images, the sheet has its bulk crystal's permittivities over one layer's spacing, and a further 0.6 Å of vacuum, with smoothed edges, parts it from the insulator on each side. That width was fitted to the far atoms' potentials in 58 charged states of such stacks with glasses, and in five with h-BN. Every functional's start, top and end were solved with a search for lower electronic states. This is one step at one site of one model, and another mechanism can be lower. The energies have no vibrations, tunnelling or temperature.", "known_errors": "Against 10 measured activation energies of H₂'s reaction with dangling bonds and of the H's loss, with zero-point terms, HSE06 was 0.35 eV off on average (16% of their size). That missed our marks, but beat predicting no change between like cases. The others' mean misses were: HISS 0.36 eV (17%), r²SCAN 0.39 eV (18%). At the Si and Ge of a channel, its barriers counted from H₂ in the gas were on average 0.33 eV too low (21%), and its energies to free an H atom 0.48 eV too high (18%). Some of the measured barriers count from H₂ dissolved in the oxide, which could move that first error by 0.1 eV (6%) either way. Those are all in Si, SiGe, SiC or SiO₂, and no other material's, passivant's or step's energy was checked. In 162 cases drawn at random, a wider search from another seed found a top over 0.1 eV lower in r²SCAN for 11, by up to 1.05 eV (65% of its barrier). In 124 cases, VASP's r²SCAN barrier on the same structures differed by 0.01 eV on average (0.9%).", "conventions": "The reaction energy is the end's less the start's. Each is this route's own local minimum, with the reactants or the products side by side, and their lowest form can lie well under it. Atoms keep their numbers in the clean stack, but for added ones and the site's own H, which follow those, and z runs across the layers. Each near atom is given in one periodic image, so a bond may cross the cell's edge. An IAO charge is an atom's charge in our DFT code's intrinsic atomic orbitals.", "bonds_in_HSE06": {"broken": ["O162–H199", "H200–H201"], "formed": ["O162–H200", "H199–H201"]}, "barrier_eV": {"HSE06": 1.25, "HISS": 1.42, "r²SCAN": 1.15, "RPBE": 1.12}, "reverse_barrier_eV": {"HSE06": 1.25, "HISS": 1.42, "r²SCAN": 1.15, "RPBE": 1.12}, "reaction_energy_eV": {"HSE06": 0.0, "HISS": 0.0, "r²SCAN": 0.0, "RPBE": 0.0}, "eV over the neutral passivated site alone and H₂ in the gas": {"start": {"HSE06": -0.07, "HISS": 0.13, "r²SCAN": -0.03, "RPBE": 0.43}, "top": {"HSE06": 1.19, "HISS": 1.55, "r²SCAN": 1.11, "RPBE": 1.55}, "end": {"HSE06": -0.07, "HISS": 0.13, "r²SCAN": -0.03, "RPBE": 0.43}}, "agreement_of_the_functionals": {"spread_of_the_barrier": "0.30 eV, or 24% of HSE06's barrier", "all_give_the_reaction_energy_one_sign": true}, "paths": {"HSE06": {"distance_along_it_angstrom": [0.0, 0.76, 2.94, 4.58, 5.7, 7.28, 8.94], "uncorrected_energy_eV": [0.0, 0.04, 1.26, 0.46, 0.47, 0.65, 0.0], "lengths_angstrom": {"O162–H199": [0.96, 0.96, 1.17, 2.34, 3.02, 2.3, 2.91], "O162–H200": [2.91, 2.75, 2.23, 3.07, 2.28, 1.0, 0.96], "H199–H201": [1.88, 2.23, 1.7, 1.85, 1.85, 0.81, 0.75], "H200–H201": [0.75, 0.74, 1.14, 1.9, 1.81, 1.65, 1.87]}}, "r²SCAN": {"distance_along_it_angstrom": [0.0, 1.06, 2.21, 3.93, 5.38, 7.21, 8.9], "uncorrected_energy_eV": [0.0, 0.01, 0.0, 0.54, 0.5, 1.15, 0.0], "lengths_angstrom": {"O162–H199": [0.97, 0.97, 0.97, 1.9, 3.06, 2.23, 2.91], "O162–H200": [2.91, 2.77, 2.88, 2.66, 2.63, 1.2, 0.97], "H199–H201": [1.88, 1.99, 1.86, 1.65, 1.93, 1.1, 0.75], "H200–H201": [0.75, 0.75, 0.75, 1.58, 1.86, 1.66, 1.88]}}}, "hydrogen's_vibrations_in_r²SCAN": {"moving_atoms_with_all_others_held": ["H199", "H200", "H201"], "harmonic_modes_per_cm": {"start": [215, 277, 368, 420, 481, 622, 825, 3611, 4297], "top": ["1289i", 430, 951, 1152, 1205, 1282, 1434, 1535, 1697], "end": [214, 269, 366, 417, 477, 619, 822, 3617, 4300]}, "zero_point_energy_to_add_eV": {"barrier": {"H": -0.089, "D": -0.063}, "reverse_barrier": {"H": -0.088, "D": -0.062}, "reaction_energy": {"H": -0.001, "D": -0.001}}}, "rates": {"about": "Estimates as (kT/h) exp(−barrier/kT), with any zero-point term above, and with no entropy or tunnelling. They are for atoms that already lie as at that end, so the supply of a reactant isn't in them. A barrier under 0.15 eV has none, nor has a path with no top between its ends, or an end that is held or that lies over a dip. The isotope ratio is from the harmonic partition functions of the modes above. An error of 0.1 eV is a factor of 18 at 125 °C, and of 6 at 400 °C.", "forward at 125 °C": {"log10_per_second": {"HSE06": -1.8, "HISS": -3.9, "r²SCAN": -0.5, "RPBE": -0.1}, "spread_in_decades": 3.8, "rate_over_that_with_D_for_every_moving_H": 4.7}, "forward at 400 °C": {"log10_per_second": {"HSE06": 4.5, "HISS": 3.2, "r²SCAN": 5.2, "RPBE": 5.4}, "spread_in_decades": 2.2, "rate_over_that_with_D_for_every_moving_H": 3.3}, "reverse at 125 °C": {"log10_per_second": {"HSE06": -1.8, "HISS": -3.9, "r²SCAN": -0.5, "RPBE": -0.1}, "spread_in_decades": 3.8, "rate_over_that_with_D_for_every_moving_H": 4.7}, "reverse at 400 °C": {"log10_per_second": {"HSE06": 4.4, "HISS": 3.2, "r²SCAN": 5.2, "RPBE": 5.4}, "spread_in_decades": 2.2, "rate_over_that_with_D_for_every_moving_H": 3.3}}, "electrons_in_HSE06": {"gap of monolayer MoS₂, eV": 2.12, "start": {"iao_charges": {"H199": 0.38, "H200": -0.03, "H201": 0.03, "O162": -0.77}}, "top": {"iao_charges": {"H199": 0.26, "H200": -0.29, "H201": 0.29, "O162": -0.76}, "localised orbitals over the valence edge of monolayer MoS₂": [{"eV": -0.08, "spin": "both", "filling": 1.0, "largest_shares": {"H200": 0.22, "O162": 0.1, "O167": 0.07, "H199": 0.05}}]}, "end": {"iao_charges": {"H199": -0.03, "H200": 0.38, "H201": 0.03, "O162": -0.77}}}, "ends_in_HSE06": {"start": [{"atom": "H199", "bonds_angstrom": {"O162": 0.962}}, {"atom": "H200", "bonds_angstrom": {"H201": 0.747}}, {"atom": "H201", "bonds_angstrom": {"H200": 0.747}}, {"atom": "O162", "bonds_angstrom": {"H199": 0.962, "Hf89": 2.116, "Hf74": 2.178}, "bond_angles_degrees": [107.8, 116.0, 118.2]}], "end": [{"atom": "H199", "bonds_angstrom": {"H201": 0.747}}, {"atom": "H200", "bonds_angstrom": {"O162": 0.962}}, {"atom": "H201", "bonds_angstrom": {"H199": 0.747}}, {"atom": "O162", "bonds_angstrom": {"H200": 0.962, "Hf89": 2.116, "Hf74": 2.178}, "bond_angles_degrees": [107.8, 116.0, 118.2]}]}, "near_atoms_in_HSE06_angstrom": {"start": {"H201": [-0.07, 0.36, -0.84], "O167": [-0.49, -0.44, 1.25], "H200": [-0.25, 0.73, -1.46], "H199": [1.73, 0.6, -1.28], "O99": [1.42, -1.83, 0.14], "O161": [1.12, 1.98, 1.2], "O162": [2.6, 0.67, -0.87], "Hf79": [-2.39, 0.21, 1.07], "O170": [-2.03, 2.14, 0.29], "O121": [-2.86, -0.56, -0.63], "Hf74": [3.21, -1.03, 0.36], "O144": [2.63, -0.31, 2.25], "H192": [-0.51, 3.25, -1.53], "S43": [1.31, -0.02, -3.66], "Hf89": [3.08, 2.44, 0.19], "S36": [-1.87, -0.01, -3.62], "O137": [-0.43, 3.93, -0.86], "S46": [-0.27, 2.72, -3.65], "O127": [2.31, 3.8, -0.95], "O98": [4.4, 0.67, 0.86], "S15": [2.9, 2.71, -3.63], "S13": [4.47, -0.01, -3.6], "O190": [5.01, 2.93, -0.25]}, "top, those over 0.1 Å from the start": {"H201": [0.0, 0.0, 0.0], "O167": [-0.4, -0.34, 0.99], "H200": [0.29, 0.43, -1.01], "H199": [1.34, 0.53, -0.91], "O99": [1.51, -1.95, 0.21], "O162": [2.49, 0.62, -0.75], "S43": [1.37, -0.1, -3.62], "S36": [-1.8, -0.09, -3.59], "S46": [-0.21, 2.63, -3.63]}, "end, those over 0.1 Å from the start": {"H200": [1.73, 0.6, -1.28], "H199": [-0.25, 0.73, -1.46]}}, "run_times": ["r²SCAN relaxation in our DFT code (198 atoms): 98 s on 16 vCPUs (AMD EPYC).", "r²SCAN single point with a search for lower states in our DFT code, 4 runs (198 to 200 atoms): 454 to 1,966 s each on 16 vCPUs (AMD EPYC, Intel Xeon).", "sketches of the reaction's routes from a model of springs: 4 s on 2 vCPUs (AMD EPYC).", "searches for saddles and their ends with a learned potential, and not DFT (200 atoms): 24 s on one shared H100.", "r²SCAN single point in our DFT code, 2 runs (200 atoms): 45 to 168 s each on 16 vCPUs (AMD EPYC, Intel Xeon).", "r²SCAN relaxation of a reaction's end in our DFT code, 4 runs (200 atoms): 151 to 335 s each on 16 vCPUs (AMD EPYC, Intel Xeon 6975P-C).", "search of the reaction's routes with the learned potential PET-MAD (200 atoms): 662 s on 16 vCPUs (Intel Xeon).", "r²SCAN elastic band in our DFT code (200 atoms): 7,624 s on 16 vCPUs (Intel Xeon).", "HSE06 relaxation in our DFT code (198 atoms): 648 s on 16 vCPUs (AMD EPYC).", "HSE06 single point with a search for lower states in our DFT code (198 atoms): 58 s on one H200.", "HSE06 relaxation of a reaction's end in our DFT code (200 atoms): 20 s on one H100.", "HSE06 relaxation of a reaction's end in our DFT code (200 atoms): 495 s on 16 vCPUs (AMD EPYC).", "HSE06 elastic band in our DFT code (200 atoms): 4,894 s on 32 vCPUs (AMD EPYC).", "HSE06 single point with a search for lower states in our DFT code, 3 runs (200 atoms): 57 to 58 s each on one H100.", "HISS single point with a search for lower states in our DFT code, 4 runs (198 to 200 atoms): 80 to 92 s each on one H100.", "RPBE single point with a search for lower states in our DFT code, 4 runs (198 to 200 atoms): 147 to 439 s each on 16 vCPUs (AMD EPYC, Intel Xeon, Intel Xeon 6975P-C).", "r²SCAN displacements of hydrogen in our DFT code, 3 runs (200 atoms): 671 to 887 s each on 16 vCPUs (AMD EPYC, Intel Xeon)."]}